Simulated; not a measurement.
{"formula": "BaAgVS4", "space_group": "P2_1/m", "property": "electric field gradients and quadrupole couplings", "method": {"name": "r²SCAN+rVV10", "program": "dft", "known_error": "In our tests on 74 crystals, 83 quadrupole couplings of various elements lay typically 10% from the measured ones, and within 25% four times in five, though small ones can be far off."}, "notes": ["The gradients are for atoms at rest. Vzz is the tensor's principal value of largest size. A coupling is the size of eQVzz/h, for the isotope's tabulated quadrupole moment Q (Stone, IAEA, INDC(NDS)-0833, 2021). A site's number counts its element's sites in the structure's order.", "The remaining notes are on the crystal's structure and ground state.", "r²SCAN+rVV10 puts Cu's and Ag's filled d levels too high, so such a compound's gap is typically 0.6 to 1.1 eV too narrow, and can close."], "caution": "Some of these results are doubtful; see the notes after them.", "values": {"sites": {"Ag": {"Vzz_1e21_V_per_m2": -8.91, "asymmetry": 0.54}, "Ba": {"Vzz_1e21_V_per_m2": -5.62, "asymmetry": 0.18, "isotope": "137Ba", "quadrupole_coupling_size_MHz": 32.1, "highest_NQR_line_MHz": 16.1}, "V": {"Vzz_1e21_V_per_m2": -2.36, "asymmetry": 0.99, "isotope": "51V", "quadrupole_coupling_size_MHz": 2.96, "highest_NQR_line_MHz": 0.568}, "S1": {"Vzz_1e21_V_per_m2": 2.23, "asymmetry": 0.47, "isotope": "33S", "quadrupole_coupling_size_MHz": 3.74, "highest_NQR_line_MHz": 1.94}, "S2": {"Vzz_1e21_V_per_m2": 5.42, "asymmetry": 0.37, "isotope": "33S", "quadrupole_coupling_size_MHz": 9.1, "highest_NQR_line_MHz": 4.65}, "S3": {"Vzz_1e21_V_per_m2": 3.7, "asymmetry": 0.14, "isotope": "33S", "quadrupole_coupling_size_MHz": 6.21, "highest_NQR_line_MHz": 3.12}}}, "structure": {"cell": {"a": 5.778, "b": 6.878, "c": 8.759, "beta": 108.04}, "sites": [["Ag", "2e", 0.2259, 0.25, 0.3926], ["Ba", "2e", 0.2239, 0.25, 0.9088], ["V", "2e", 0.6829, 0.25, 0.3019], ["S", "2e", 0.8362, 0.25, 0.1017], ["S", "2e", 0.9286, 0.25, 0.5396], ["S", "4f", 0.4545, -0.0018, 0.2687]], "relaxed_in": "r²SCAN+rVV10", "starting_structure": "a calculated one from the Alexandria database"}, "ground_state": {"method": "r²SCAN+rVV10", "program": "dft", "energy_above_hull_meV_per_atom": 45, "magnetic_order": "none"}, "notes_on_the_results": {"notes": ["By Löwdin's projections, V's d orbitals hold 3.76 electrons, and dxy + dx²−y² − (dxz + dyz)/2 − dz² is −0.06, with z along the axis of Vzz. These counts move charge from anions to cations, so they compare only between sites with like neighbours, and to about 0.03 electron. A positive imbalance makes Vzz more positive, but uneven p orbitals, which aren't counted, often outweigh it.", "Where the asymmetry is near 1, Vzz's sign and axis say little."]}, "run_times": {"this_property": ["r²SCAN+rVV10 single point with electric field gradients (14 atoms, 144 k-points): 12 s on 16 vCPUs (AMD EPYC).", "r²SCAN+rVV10 single point (14 atoms, 144 k-points): 21 s on 16 vCPUs (AMD EPYC).", "Together these used 8.8 vCPU-minutes."]}}